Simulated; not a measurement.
{"material": "amorphous SiO₂/largely crystalline HfO₂ with an oxide layer of 50% Lu and 50% Yb", "family": "dipole layers between amorphous silica and largely crystalline hafnia", "design": {"dopant": "Lu", "codopant": "Yb", "share": 50}, "added_cations_1e14_per_cm2": {"Lu": 3.63, "Yb": 3.63}, "method": "Learned potentials made this structure. NEP89 quenched the two films, and PET-MAD relaxed them, and then, with every mass set to 25 u, melted the middle of the stack at 5000 K, held it at 3200 K for 4.5 ps, cooled it to 1400 K in 9 ps and then to 100 K, and relaxed it. r²SCAN in VASP at 420 eV (PAW, Γ point, dipole correction) then relaxed it for up to 12 steps, towards 0.12 eV/Å. Atoms tagged 0 stayed where the potentials put them, and those tagged 2 moved as one body. A threshold shift is the vacuum step of a blank, which is the same stack with a layer of HfO₂, less this stack's. The learned potential is poor for open 4f shells, so it melted Lu in place of Yb, and only the DFT relaxation tells the two apart. There Yb is trivalent, with its 4f electrons held in the core, so their levels are left out of the gap. Our DFT code has no PAW file of Eu, Gd or Yb with 4f in the core, so VASP calculated these cells. The undoped ones are our DFT code's.", "check_against_measurements": "This method missed its check: for six elements, differences between mean shifts were 0.32 V off, where 0.25 was allowed and predicting no change gives 0.44. That supports a large change's direction, and not its size. The other quantities are unchecked. No measured shift was compared for Lu. No measured shift was compared for Yb.", "limits": "There is no silicon channel, gate metal or fixed charge, and the layer was put at the interface by hand. The potentials have no explicit long-range electrostatics. PET-MAD's energies favour large dipoles more than r²SCAN's do, so it probably exaggerates differences between layers. The slab's free faces can set its gap. The melt's height is fixed by an assumed volume for each oxide, which the added thickness mostly repeats.", "note": "This is one small glass. Its step scatters from glass to glass by 0.6 to 1.2 V, depending on the layer, so only the mean of many is a prediction. A state's shares are of its weight inside VASP's PAW spheres, and another division would give other shares.", "zero_of_the_shifts": "The blank only adds HfO₂ to HfO₂, which should shift nothing, yet its vacuum step lies 0.26 ± 0.05 V from that of the stack with no layer, for an unknown cause. So the zero of these shifts is unsure by about that much, and those from the blank were mostly more negative than the measured ones.", "threshold_shift_of_all_cells_V": {"mean": -0.288, "standard_error": 0.083, "cells": 128, "mean_from_the_stack_with_no_layer": -0.023}, "r2SCAN": {"vacuum_step_hafnia_less_silica_eV": -1.702, "slab_gap_eV": 4.001, "highest_filled_state_shares": {"O": 0.95, "Si": 0.01, "Hf": 0.0, "Lu": 0.04, "Yb": 0.0}, "lowest_empty_state_shares": {"O": 0.14, "Si": 0.0, "Hf": 0.86, "Lu": 0.0, "Yb": 0.0}, "threshold_shift_V": 0.695, "largest_force_left_eV_per_angstrom": 0.136, "dopants": {"Lu": {"effective_coordination_number": 5.36, "oxygen_bond_angstrom": 2.181, "share_of_its_oxygens_on_Si": 0.73, "share_of_its_oxygens_on_Hf": 0.27}, "Yb": {"effective_coordination_number": 5.9, "oxygen_bond_angstrom": 2.257, "share_of_its_oxygens_on_Si": 0.4, "share_of_its_oxygens_on_Hf": 0.7}}, "Si_O_Si_bridges": 40, "oxygens_on_one_Si": 16, "O_O_bonds": 0}, "structure_from_the_learned_potentials": {"cell_angstrom": [10.5, 10.5, 29.0], "elements": "O Si O Si O O O O O O Si O Si O O O O Si O Si O O O Si O O Si O O O O Si Si Si O O Si O Si O O O O O O O Si Si Si O Si O Si Si O Si O O O O Si O Si Si O O O O O O Si O O Hf O O Hf Hf Hf Hf O Hf O O Hf O Hf Hf Hf Hf O Hf O O O Hf O O Hf Hf O O O O O O O O O O O Hf Hf O O O O O Hf O Hf Hf O Hf Hf O O O Hf O O O O O O O Hf O O O O O O O O Lu O Lu O O O Lu Yb Yb O Yb O O O O Lu O Yb O", "tags": "01110011101001001010010001100110000011100011000111010000011110111111101121121222211212222111122112211222212212121121222121121112222112111112121111111111111111111111", "positions_angstrom": [[3.092, 1.121, 7.853], [0.958, 9.159, 10.496], [5.342, 5.885, 10.038], [5.587, 1.972, 11.575], [2.183, 6.984, 6.062], [3.866, 6.94, 8.102], [1.854, 1.921, 10.118], [10.086, 8.33, 9.987], [2.375, 1.925, 12.916], [9.058, 6.115, 8.771], [2.509, 2.613, 11.44], [5.565, 9.463, 7.695], [1.804, 0.98, 8.818], [0.327, 6.026, 10.856], [3.583, 2.873, 6.039], [0.832, 9.074, 6.7], [9.0, 1.196, 10.224], [8.568, 6.41, 7.261], [1.822, 9.949, 9.448], [7.041, 9.083, 8.256], [3.903, 4.361, 8.336], [1.882, 8.085, 11.229], [1.005, 6.893, 8.373], [4.42, 4.039, 6.822], [9.868, 6.897, 6.371], [5.281, 5.802, 12.829], [5.149, 9.436, 12.4], [9.535, 0.22, 5.692], [8.294, 2.97, 8.322], [1.448, 3.879, 11.546], [4.122, 2.739, 11.206], [8.001, 0.454, 6.225], [0.483, 0.132, 6.427], [3.167, 1.306, 6.248], [6.786, 10.088, 5.487], [8.024, 4.979, 6.638], [8.507, 6.999, 16.384], [4.811, 8.098, 11.484], [10.319, 3.76, 11.808], [7.524, 7.674, 7.503], [7.779, 2.079, 6.046], [0.487, 0.898, 7.874], [7.221, 8.976, 9.833], [7.214, 6.834, 11.676], [7.997, 10.326, 7.754], [5.934, 3.531, 7.028], [3.774, 6.914, 6.458], [8.23, 2.615, 9.894], [2.266, 2.506, 14.455], [1.889, 6.26, 13.07], [7.532, 3.424, 6.97], [3.968, 9.737, 13.474], [3.947, 5.738, 9.209], [5.308, 9.598, 6.098], [4.627, 8.132, 5.746], [0.841, 7.464, 6.85], [4.285, 0.281, 5.68], [8.608, 0.366, 12.784], [6.704, 2.461, 10.449], [0.233, 10.159, 11.538], [9.636, 0.837, 11.658], [4.343, 5.45, 5.994], [10.327, 6.763, 9.493], [5.618, 6.648, 11.442], [9.199, 3.728, 10.626], [3.167, 3.845, 14.579], [1.108, 5.482, 15.995], [2.868, 5.817, 10.416], [6.072, 2.509, 13.008], [1.712, 0.873, 5.615], [1.844, 6.47, 11.486], [2.759, 1.23, 15.385], [3.681, 3.128, 21.506], [6.158, 4.778, 17.338], [6.538, 8.979, 13.133], [8.881, 8.375, 23.461], [8.874, 9.94, 16.201], [10.178, 3.124, 23.089], [2.267, 8.376, 21.988], [4.93, 3.124, 23.09], [6.402, 10.124, 21.699], [3.477, 9.781, 15.36], [8.172, 1.386, 19.791], [8.93, 6.623, 21.503], [5.824, 8.454, 17.164], [8.881, 1.377, 23.46], [10.178, 6.623, 23.088], [10.179, 10.123, 23.09], [7.515, 1.374, 21.985], [1.206, 4.674, 17.819], [2.522, 8.375, 19.8], [3.658, 3.041, 19.343], [7.455, 3.205, 17.873], [8.93, 10.123, 21.503], [3.632, 8.377, 23.464], [6.3, 1.482, 17.189], [10.07, 10.397, 17.829], [3.632, 4.881, 23.465], [2.266, 4.877, 21.989], [3.781, 6.611, 19.281], [5.13, 10.345, 16.572], [0.822, 4.874, 23.511], [3.632, 1.377, 23.463], [8.882, 4.876, 23.462], [1.153, 6.626, 21.7], [2.371, 6.566, 17.845], [8.932, 3.124, 21.502], [6.075, 8.373, 23.509], [2.525, 3.129, 17.693], [6.403, 3.124, 21.7], [7.833, 1.16, 15.79], [4.929, 10.123, 23.09], [8.786, 9.937, 19.4], [7.617, 8.344, 19.912], [6.074, 1.374, 23.512], [10.145, 5.293, 18.915], [1.152, 3.124, 21.702], [1.153, 10.126, 21.701], [7.516, 4.874, 21.985], [10.11, 8.284, 19.397], [2.265, 1.375, 21.989], [8.836, 6.685, 19.488], [7.433, 9.962, 17.803], [7.515, 8.375, 21.986], [3.643, 10.222, 19.329], [2.48, 4.866, 19.781], [4.896, 8.637, 18.954], [3.681, 10.125, 21.505], [4.929, 6.623, 23.089], [6.402, 6.624, 21.698], [3.681, 6.627, 21.505], [7.772, 4.91, 19.915], [9.79, 7.932, 16.69], [0.824, 8.374, 23.513], [6.022, 5.466, 15.441], [10.321, 0.355, 15.279], [8.872, 3.266, 19.285], [4.653, 8.071, 15.586], [2.503, 1.369, 19.916], [0.824, 1.373, 23.513], [4.95, 4.564, 18.987], [6.074, 4.873, 23.511], [2.46, 10.203, 17.682], [4.936, 1.407, 18.851], [10.289, 2.151, 12.325], [7.08, 6.915, 13.89], [9.115, 7.611, 13.363], [5.184, 4.014, 14.133], [5.365, 0.344, 11.548], [9.768, 4.429, 13.155], [7.496, 8.203, 15.798], [8.219, 8.744, 11.698], [1.114, 1.403, 16.954], [1.158, 8.46, 17.883], [10.425, 2.925, 18.039], [9.333, 1.977, 14.34], [0.762, 2.734, 15.066], [8.656, 5.827, 15.357], [2.067, 8.36, 15.703], [7.676, 6.498, 17.709], [10.482, 6.147, 14.134], [5.449, 3.062, 16.356], [3.071, 6.51, 15.689], [4.974, 6.552, 17.587]]}, "structure_after_r2SCAN": {"cell_angstrom": [10.5, 10.5, 29.0], "elements": "O Si O Si O O O O O O Si O Si O O O O Si O Si O O O Si O O Si O O O O Si Si Si O O Si O Si O O O O O O O Si Si Si O Si O Si Si O Si O O O O Si O Si Si O O O O O O Si O O Hf O O Hf Hf Hf Hf O Hf O O Hf O Hf Hf Hf Hf O Hf O O O Hf O O Hf Hf O O O O O O O O O O O Hf Hf O O O O O Hf O Hf Hf O Hf Hf O O O Hf O O O O O O O Hf O O O O O O O O Lu O Lu O O O Lu Yb Yb O Yb O O O O Lu O Yb O", "tags": "01110011101001001010010001100110000011100011000111010000011110111111101121121222211212222111122112211222212212121121222121121112222112111112121111111111111111111111", "positions_angstrom": [[3.092, 1.121, 7.853], [0.938, 9.18, 10.507], [5.355, 5.865, 10.008], [5.56, 2.026, 11.49], [2.183, 6.984, 6.062], [3.866, 6.94, 8.102], [1.828, 1.958, 10.075], [10.088, 8.362, 9.957], [2.425, 2.018, 12.822], [9.058, 6.115, 8.771], [2.528, 2.685, 11.352], [5.565, 9.463, 7.695], [1.804, 0.98, 8.818], [0.317, 6.073, 10.868], [3.583, 2.873, 6.039], [0.832, 9.074, 6.7], [9.033, 1.216, 10.184], [8.568, 6.41, 7.261], [1.839, 9.971, 9.46], [7.041, 9.083, 8.256], [3.903, 4.361, 8.336], [1.863, 8.11, 11.238], [1.005, 6.893, 8.373], [4.42, 4.039, 6.822], [9.868, 6.897, 6.371], [5.174, 5.903, 12.788], [5.076, 9.492, 12.276], [9.535, 0.22, 5.692], [8.294, 2.97, 8.322], [1.462, 3.949, 11.459], [4.128, 2.815, 11.073], [8.001, 0.454, 6.225], [0.483, 0.132, 6.427], [3.167, 1.306, 6.248], [6.786, 10.088, 5.487], [8.024, 4.979, 6.638], [8.512, 7.01, 16.098], [4.776, 8.144, 11.357], [10.344, 3.796, 11.732], [7.524, 7.674, 7.503], [7.779, 2.079, 6.046], [0.487, 0.898, 7.874], [7.192, 8.991, 9.829], [7.167, 6.892, 11.664], [7.997, 10.326, 7.754], [5.934, 3.531, 7.028], [3.774, 6.914, 6.458], [8.242, 2.621, 9.878], [2.276, 2.592, 14.354], [1.897, 6.3, 13.059], [7.532, 3.424, 6.97], [3.876, 9.74, 13.33], [3.947, 5.738, 9.209], [5.308, 9.598, 6.098], [4.627, 8.132, 5.746], [0.841, 7.464, 6.85], [4.285, 0.281, 5.68], [8.564, 0.461, 12.719], [6.717, 2.478, 10.408], [0.226, 10.181, 11.548], [9.652, 0.869, 11.63], [4.343, 5.45, 5.994], [10.316, 6.795, 9.486], [5.582, 6.698, 11.379], [9.204, 3.758, 10.577], [3.134, 3.978, 14.469], [0.936, 5.628, 15.788], [2.878, 5.843, 10.412], [6.02, 2.574, 12.927], [1.712, 0.873, 5.615], [1.848, 6.502, 11.46], [2.762, 1.294, 15.24], [3.672, 3.134, 21.175], [6.233, 4.857, 17.193], [6.443, 9.048, 13.058], [8.873, 8.38, 23.129], [8.873, 9.978, 15.885], [10.169, 3.129, 22.758], [2.258, 8.381, 21.657], [4.921, 3.129, 22.759], [6.393, 10.129, 21.367], [3.397, 9.804, 15.212], [8.168, 1.389, 19.494], [8.922, 6.628, 21.172], [5.81, 8.592, 16.999], [8.872, 1.382, 23.129], [10.169, 6.628, 22.757], [10.171, 10.128, 22.758], [7.506, 1.379, 21.654], [1.212, 4.712, 17.553], [2.499, 8.352, 19.464], [3.61, 3.044, 19.024], [7.451, 3.199, 17.616], [8.921, 10.128, 21.172], [3.624, 8.382, 23.133], [6.282, 1.527, 16.908], [10.04, 10.409, 17.517], [3.623, 4.886, 23.134], [2.257, 4.882, 21.658], [3.83, 6.613, 18.988], [5.118, 10.431, 16.273], [0.814, 4.879, 23.18], [3.623, 1.382, 23.132], [8.873, 4.881, 23.13], [1.144, 6.631, 21.369], [2.574, 6.51, 17.442], [8.923, 3.13, 21.171], [6.066, 8.378, 23.178], [2.47, 3.149, 17.406], [6.395, 3.129, 21.369], [7.821, 1.201, 15.556], [4.921, 10.128, 22.759], [8.78, 9.941, 19.069], [7.641, 8.33, 19.58], [6.065, 1.379, 23.18], [10.241, 5.27, 18.776], [1.144, 3.13, 21.37], [1.144, 10.131, 21.369], [7.508, 4.879, 21.654], [10.106, 8.277, 18.983], [2.256, 1.381, 21.658], [8.907, 6.682, 19.183], [7.427, 10.012, 17.514], [7.506, 8.38, 21.654], [3.559, 10.258, 19.026], [2.468, 4.883, 19.482], [4.892, 8.842, 18.74], [3.672, 10.13, 21.174], [4.92, 6.628, 22.758], [6.393, 6.629, 21.367], [3.673, 6.632, 21.174], [7.746, 4.913, 19.593], [9.797, 7.961, 16.279], [0.815, 8.38, 23.182], [5.889, 5.58, 15.353], [10.305, 0.47, 15.051], [8.867, 3.274, 18.999], [4.485, 8.053, 15.59], [2.41, 1.394, 19.59], [0.815, 1.379, 23.182], [4.868, 4.545, 18.637], [6.065, 4.878, 23.18], [2.426, 10.149, 17.344], [4.853, 1.435, 18.545], [10.328, 2.197, 12.259], [6.911, 6.984, 13.816], [9.029, 7.804, 13.309], [5.165, 4.041, 14.087], [5.299, 0.407, 11.451], [9.789, 4.47, 13.07], [7.418, 8.187, 15.661], [8.139, 8.844, 11.684], [1.074, 1.412, 16.754], [1.202, 8.354, 17.482], [10.388, 2.97, 17.739], [9.318, 2.151, 14.239], [0.773, 2.818, 14.949], [8.515, 5.87, 14.989], [1.94, 8.396, 15.339], [7.938, 6.295, 17.419], [10.346, 6.295, 13.941], [5.486, 3.112, 16.085], [2.898, 6.508, 15.104], [5.424, 6.703, 17.748]]}, "run_times": ["melt and quench of 2 cells with the learned potential PET-MAD, 64 runs (164 atoms): 2,031 to 5,452 s each on 4 vCPUs (AMD EPYC, Intel Xeon).", "r²SCAN relaxation in VASP, 128 runs (164 atoms): 2,058 to 8,592 s each on 16 vCPUs (AMD EPYC, Intel Xeon).", "HSE06 single point in VASP, 4 runs (164 atoms): 1,301 to 2,022 s each on 16 vCPUs (AMD EPYC, Intel Xeon)."]}